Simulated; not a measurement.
{"formula": "Li2B6O9F2", "space_group": "Cc", "property": "point defect", "of": {"defect": "interstitial H"}, "method": {"name": "HSE06 supercell at one k-point, with the atoms held where r²SCAN left them after a search in PBEsol, and corrected for its size", "program": "VASP 6.6.1, with our DFT code for the band gap and the permittivities, and pydefect 0.10.1 for the correction", "known_error": "Hydrogen's levels were 0.09 eV from measured ones on average in eight semiconductors, though in wide gaps it came out deep where a shallow state is also seen."}, "notes": ["Charges from +1 to −1 were calculated, in a supercell of 114 atoms whose images lie 10.9 Å apart. There, at one mean-value k-point, away from Γ, VASP relaxed 13 defect structures with PBEsol, and then, with r²SCAN, the best at each charge that the defect held. A relaxation stops, often at its first step in the second functional, once it is predicted to gain under 4 meV more in the first or 8 meV in the second, and that gain is counted. One that runs out of steps may have up to 50 meV left. The size correction (after Kumagai and Oba) uses a static permittivity of 4.5 to 4.9 by axis.", "Only its likeliest places were calculated, so a lower one may have been missed. Only the nearest neighbours are listed, so longer bonds may be left out.", "The remaining notes are on the crystal's structure and ground state.", "The gap in r²SCAN is typically 20 to 30% too narrow, by our tests."], "caution": "Some of these results are doubtful; see the notes after them.", "structure": {"cell": {"a": 4.817, "b": 16.19, "c": 10.027, "beta": 91.91}, "sites": [["Li", "4a", 0, 0.036, 0], ["Li", "4a", 0.0807, 0.2545, 0.17], ["B", "4a", -0.007, 0.0951, 0.707], ["B", "4a", 0.039, 0.3683, 0.6027], ["B", "4a", 0.2295, 0.2573, 0.4608], ["B", "4a", 0.245, 0.4663, 0.765], ["B", "4a", 0.3429, 0.1634, 0.8754], ["B", "4a", 0.4835, 0.148, 0.3419], ["O", "4a", 0.0235, 0.269, 0.3651], ["O", "4a", 0.1549, 0.4178, 0.868], ["O", "4a", 0.1813, 0.153, 0.7664], ["O", "4a", 0.192, 0.4442, 0.6355], ["O", "4a", 0.2514, 0.3057, 0.5701], ["O", "4a", 0.342, 0.1174, 0.9892], ["O", "4a", 0.3822, 0.1636, 0.2157], ["O", "4a", 0.3951, 0.4656, 0.3027], ["O", "4a", 0.4248, 0.1974, 0.4483], ["F", "4a", 0.1241, 0.054, 0.6004], ["F", "4a", 0.2654, 0.3597, 0.1516]], "relaxed_in": "r²SCAN", "starting_structure": "a calculated one from the Materials Project"}, "values": {"host_band_gap_eV": 8.12, "stable_charges": [1, -1], "transition_levels": [{"charges": "+1/-1", "above_valence_band_eV": 4.44, "below_conduction_band_eV": 3.68}]}, "ground_state": {"method": "r²SCAN", "program": "our DFT code", "energy_above_hull_meV_per_atom": 0, "magnetic_order": "none"}, "notes_on_the_results": {"notes": ["VASP then ran HSE06 on three of the defect's structures and on the perfect cell, with the atoms held. Those are the states that were stable in r²SCAN or might become so, and the hybrid hasn't tested any other charge. The valence-band top is the perfect cell's highest level, moved by r²SCAN's step from its k-point to the true top, and the gap of 8.1 eV is HSE06's by our DFT code.", "As the Fermi level rises through the gap, the defect's charge goes from +1 to −1. (+1/−1) lies 4.44 eV above the valence-band top and 3.68 eV below the conduction-band bottom. It takes more than one electron at once (negative U), and there the charge 0 lies 1.74 eV higher.", "Counting from the valence-band top, the study from r²SCAN's energies, in the same gap, has (+1/−1) at 4.39 eV.", "At a charge of +1, it has 1 F at 1.05 Å and 1 O at 1.34 Å. At a charge of −1, it has 1 B at 1.21 Å, and one F atom has moved 1.9 Å away from it.", "HSE06 often makes so wide a gap too narrow, by a few tenths of an eV or, in the widest, by over 2 eV, so levels may lie further from one edge or both than is given, and one just inside the true gap may be missed."]}, "run_times": {"this_property": ["Our DFT code, r²SCAN single point (38 atoms, 30 k-points): 26 s on 4 vCPUs (Intel Xeon).", "Our DFT code, HSE06 single point with band energies (38 atoms, 20 k-points, bands at 1 k-point): 94 s on 16 vCPUs (AMD EPYC).", "Our DFT code, r²SCAN single point with band energies (38 atoms, 48 k-points, bands at 4 k-points): 9 s on 16 vCPUs (AMD EPYC).", "Our DFT code, r²SCAN DFPT Γ-point phonons, permittivity and Born charges with their ground state (38 atoms, 30 k-points, further k-points of its own for the field's response): 99 s on 16 vCPUs (AMD EPYC).", "pydefect, finite-size charge corrections, 15 runs: 2 to 4 s each on 4 vCPUs, summing to 35 s.", "Its runs, timed or not, include those on the perfect crystal, and the semilocal search for the defect's structures."]}}